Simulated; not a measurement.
{"formula": "Sr2IrPt3Sn4", "space_group": "P-4m2", "property": "optical response and colour of a metal", "method": {"name": "r²SCAN", "program": "dft", "known_error": "In our tests on 21 metals, its reflectance near 633 nm missed the measured one by 4 percentage points in the median, but by 19 to 28 in copper, TiN and AuAl₂, and in an earlier test by 38 in VN."}, "notes": ["The spectrum is that of independent particles, without local fields or spin–orbit coupling. The free electrons' damping isn't calculated, but taken as 0.1 eV. The transitions between bands are smeared by 0.1 eV, and their lifetimes, which would smooth peaks and dips, are left out.", "A reflectance is a flat surface's at normal incidence, and the colour is that of its mirror reflection in daylight. They and ε are means over polarisations. The film is free-standing and has that mean ε, and the sunlight is AM1.5G. The sphere is far smaller than the wavelength, and a value for a range is a mean over photon energy.", "The lowest plasmon is taken as the first energy at which ε₁ rises through zero with an ε₂ under 2, or under 5 if that zero is sharp. The strongest peak of energy loss can lie far higher. Over 8 eV ε₁ often grazes zero, so the plasmon can be many eV wide, and another zero could have counted. Its energy hasn't been tested against measurement."], "values": {"unscreened_plasma_energy_of_free_electrons_eV": 4.1, "least_unscreened_plasma_energy_over_polarisations_eV": 1.95, "polarisation_of_plasmon_and_onset": "across c", "lowest_plasmon_eV": 12.56, "interband_onset_eV": null, "reflectance_percent": {"450 nm": 44, "550 nm": 61, "633 nm": 64, "650 nm": 64}, "permittivity_at_633_nm": {"ε1": -8.9, "ε2": 14}, "interband_ε2": {"0.5 eV": 53, "0.75 eV": 43, "1 eV": 39, "1.25 eV": 31, "1.5 eV": 23, "2 eV": 13, "3 eV": 6.5, "5 eV": 6.3}, "plasmonic_quality_−ε1/ε2_at_633_nm": 0.63, "colour_CIELAB": {"L*": 82, "a*": -2, "b*": 15, "C*": 15}, "sunlight_absorbed_by_an_opaque_piece_percent": 38, "daylight_through_a_10_nm_film_percent": 36, "width_of_hyperbolic_range_eV": 0.0, "absorption_of_a_small_sphere_in_water_um2_per_um3": {"400 to 700 nm": 28, "700 to 1350 nm": 5.1}, "mean_interband_ε2_from_800_to_2500_nm": 36}, "structure": {"cell": {"a": 4.549, "c": 11.015}, "sites": [["Sr", "2g", 0, 0.5, 0.2458], ["Ir", "1a", 0, 0, 0], ["Pt", "1b", 0.5, 0.5, 0], ["Pt", "2g", 0, 0.5, 0.632], ["Sn", "1c", 0.5, 0.5, 0.5], ["Sn", "1d", 0, 0, 0.5], ["Sn", "2g", 0, 0.5, 0.8735]], "relaxed_in": "r²SCAN", "starting_structure": "a calculated one from the Alexandria database"}, "ground_state": {"method": "r²SCAN", "program": "dft", "energy_above_hull_meV_per_atom": 18, "magnetic_order": "none"}, "notes_on_the_results": {"notes": ["The free electrons' plasma energy is 4.10 eV (4.8 across c and 1.9 along c). The plasmon is given for light polarised across c, where the crystal conducts best. That polarisation's ε₁ first rises through zero at 3.91 eV, but with an ε₂ of 5.8 that is too damped to count as a plasmon. The lowest zero that is sharp, or has little loss, is the plasmon at 12.56 eV.", "Up to 8 eV, the mean ε₂ of the transitions between bands has a local peak of 7.4 at 5.5 eV. For light polarised across c, the ε₂ of the transitions between bands is already over 1 at 0.3 eV, the lowest energy that is looked at, so no onset is given. A clear window, in which it stays under 1 just above the plasmon, is looked for only where the plasmon lies under 5 eV.", "At 633 nm, depending on the polarisation, it reflects 61% across c and 68% along c, a contrast of 6 points by the unrounded values.", "The absorption of a small sphere of it in water has no strong, clear peak between 0.5 and 5 eV. The sphere's plasmon needs ε₁ near −3.5 and a small ε₂.", "From 3.00 eV to 3.90 eV, ε₁ is negative for one polarisation and positive for another, and that is the widest of several such stretches. But to count as hyperbolic it has to be larger in size than ε₂ in both, and no such range is 0.05 eV wide. Within that stretch it comes nearest at 3.14 eV, where ε is −1.5 + 7.1i across c and 1.0 + 4.8i along c."]}, "run_times": {"this_property": ["r²SCAN single point with independent-particle optics (10 atoms, 256 k-points, 128-point k-mesh for the optics, 172 bands, k·p interpolation between the k-points): 2.2 min on 4 vCPUs (AMD EPYC)."]}}